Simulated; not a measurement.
{"property": "how strain changes a hop's barrier", "host": "rock-salt TiC", "formula": "TiC", "defect": "O on a site of C paired with a vacancy of C", "symbol": "O_C–v_C", "method": "Plane-wave PAW DFT, in a supercell of 128 sites with 4×4×4 k-points, Methfessel–Paxton smearing of 0.2 eV and the defect's own symmetry, at 0 K and without vibrations, dispersion or spin–orbit coupling. The starts are the lowest form and the highest saddle of the lowest path for long-range travel that a search with elastic bands had found in r²SCAN, without strain and with an older build. That path keeps the vacancy within 4.4 Å of the guest. PBEsol relaxed the atoms to 0.005 eV/Å without strain, and to 0.01 at each strain of the series. The saddle, to twice those forces, came from a minimum-mode search on 2×2×2 k-points that tested its curvature and order once but not its ends, and was mostly followed by relaxations across that mode and our own Newton steps along it. r²SCAN and RPBE each moved the atoms again, without strain. Each method has its own lattice and elastic constants, and its cutoff's middle is 510 eV in PBEsol, 570 eV in r²SCAN and 510 eV in RPBE. Each relaxed cell was searched for lower electronic states of that symmetry. A strained one starts from the unstrained structure and magnetic order, so another form may come lower under strain. Dipoles come from the stress less the perfect supercell's, averaged over the defect's own symmetry.", "known_error": "This kind missed its check against measurements. The main methods missed five measured migration volumes, all small and four of them in metals, by 93% of their mean size on average, and one in its sign. PBEsol came within 15% on average of ten activation volumes of diffusion in Cu, Ag, Au and Al, but those are mostly the vacancy's formation. Five interstitials' anisotropies at rest in bcc metals came within 4% on average, though four were measured only as one range. No compound or saddle's anisotropy was checked. The k-mesh suits the barrier and the migration volume, in which its error mostly cancels, but is coarse for each state's own relaxation volume and dipole. ", "definitions": "Strain and stress are positive in tension. The conventional cell's a lies along x and its b in the plane of x and y, and tensors are listed as xx, yy, zz, yz, xz and xy. The elastic dipole is minus the formation energy's slope in the strain, with the atoms' chemical potentials fixed. The relaxation volume is that energy's slope in the pressure, where 1 Å³ is 6.24 meV/GPa. It's the crystal's change of volume at a fixed number of sites. An atom's listed neighbours are only its nearest, and may leave out bonds that are over about a tenth longer. So these volumes and the series leave out the new site that a vacancy's atom may take elsewhere, which its formation volume and enthalpy would include. The barrier is the saddle's energy over the lowest form's, which needn't lie beside it, and leaves out the defect's formation. The migration dipole is the saddle's less the mean over the lowest form's orientations, and a positive migration volume means that pressure raises the barrier. Under biaxial strain the crystal is a film on the named plane with a free face, and under uniaxial stress a bar along the named direction with free sides, both by linear elasticity. Slopes are for the printed orientation under each equivalent plane or direction. The series takes at each sign the one that lowers the energy most, as if the defect could turn, and does so for the form and the saddle separately, so it gives the easiest copy of this hop, which needn't be enough for long-range travel. The barrier's slopes hold only while a strain splits the lowest form's orientations by less than kT.", "notes": ["Another saddle on the path lay within 0.15 eV of this one, and could become the highest under strain.", "Another form lay within 0.15 eV of the lowest, and could fall below it under strain."], "host_crystal": {"space_group": "Fm-3m", "a_b_c_Å": {"PBEsol": [4.293, 4.293, 4.293], "r²SCAN": [4.328, 4.328, 4.328], "RPBE": [4.359, 4.359, 4.359]}, "volume_per_atom_Å3": {"PBEsol": 9.89, "r²SCAN": 10.13, "RPBE": 10.35}, "bulk_modulus_GPa": {"PBEsol": 268, "r²SCAN": 263, "RPBE": 239}, "elastic_constants_in_PBEsol_GPa": {"C11": 556, "C12": 124, "C44": 173}}, "lowest_form": {"structure_in_PBEsol": {"point_group_within_0.04_Å": "mm2", "in_words": "One O has 6 Ti at 2.16 to 2.21 Å, and lies on a site of C, which in the perfect crystal has 6 neighbours at a mean 2.15 Å. A site of C, which in the perfect crystal has 6 neighbours at a mean 2.15 Å, is empty, with 6 Ti at 2.25 Å from its middle.", "nearest_atoms_Å": ["O -1.06 -1.06 0.00", "Ti -1.19 1.09 0.00", "Ti 1.09 -1.19 0.00", "Ti -1.07 -1.07 -2.18", "Ti -1.07 -1.07 2.18", "Ti -1.09 -3.27 0.00", "Ti -3.27 -1.09 0.00", "Ti 1.06 3.31 0.00", "Ti 3.31 1.06 0.00", "Ti 1.07 1.07 -2.25", "Ti 1.07 1.07 2.25"]}, "elastic_dipole_eV": {"PBEsol": [-0.3, -0.3, 0.7, 0.0, 0.0, 0.3], "r²SCAN": [-0.6, -0.6, 0.4, 0.0, 0.0, 0.3], "RPBE": [0.5, 0.5, 1.5, 0.0, 0.0, 0.2]}, "relaxation_volume_Å3": {"PBEsol": 0.0, "r²SCAN": -0.2, "RPBE": 0.6}}, "saddle": {"structure_in_PBEsol": {"point_group_within_0.04_Å": "1", "in_words": "One O has 6 Ti at 2.12 to 2.28 Å, and lies on a site of C, which in the perfect crystal has 6 neighbours at a mean 2.15 Å. A site of C, which in the perfect crystal has 6 neighbours at a mean 2.15 Å, is empty, with 6 Ti at 2.23 to 2.29 Å from its middle. The host's other largest moves are C by 0.84 Å, C by 0.56 Å and Ti by 0.33 Å.", "nearest_atoms_Å": ["O -1.10 0.03 -1.09", "Ti -1.05 2.15 -1.06", "Ti -3.25 -0.02 -1.08", "Ti -1.07 -0.02 -3.26", "Ti -1.13 -0.01 1.08", "Ti 1.09 0.00 -1.14", "Ti 1.10 2.21 1.09", "Ti 1.11 -0.03 3.36", "Ti 3.36 -0.04 1.10", "Ti -1.26 -2.23 -1.24", "Ti 1.30 -2.30 1.32", "C 0.55 -1.98 -0.45", "C -0.65 -2.09 0.72"]}, "Bader_charges_and_volumes_in_PBEsol": "O -1.33 e and 10.2 Å³", "elastic_dipole_eV": {"PBEsol": [9.9, 4.6, 10.7, -1.0, 14.2, -1.2], "r²SCAN": [9.2, 5.3, 9.9, -1.0, 14.4, -1.5], "RPBE": [10.5, 5.6, 10.5, -1.0, 13.4, -1.0]}, "relaxation_volume_Å3": {"PBEsol": 5.0, "r²SCAN": 5.0, "RPBE": 6.0}}, "hop": {"largest_moves_between_its_ends": "C by (-1.0, 0.8, 1.3) Å", "barrier_eV": {"PBEsol": 3.23, "r²SCAN": 3.33, "RPBE": 3.0}, "migration_dipole_eV": {"PBEsol": [9.8, 4.5, 10.6, -1.0, 14.2, -1.2], "r²SCAN": [9.5, 5.6, 10.2, -1.0, 14.4, -1.5], "RPBE": [9.7, 4.8, 9.7, -1.0, 13.4, -1.0]}, "migration_volume_Å3": {"PBEsol": 5.0, "r²SCAN": 5.1, "RPBE": 5.4}, "slopes_of_the_barrier": {"meV_per_%_of_biaxial_strain": {"(0 0 1)": {"PBEsol": -95, "r²SCAN": -102, "RPBE": -97}, "(0 1 0)": {"PBEsol": -184, "r²SCAN": -169, "RPBE": -171}, "(1 0 0)": {"PBEsol": -108, "r²SCAN": -111, "RPBE": -97}}, "meV_per_%_of_strain_under_uniaxial_stress": {"[1 0 0]": {"PBEsol": -70, "r²SCAN": -64, "RPBE": -69}, "[0 1 0]": {"PBEsol": -8, "r²SCAN": -18, "RPBE": -10}, "[0 0 1]": {"PBEsol": -80, "r²SCAN": -72, "RPBE": -69}}}, "classical_rates_with_an_assumed_prefactor_of_1e13_per_s": {"at_400_°C": {"log10_of_hops_per_s": {"PBEsol": -11.2, "r²SCAN": -12.0, "RPBE": -9.5}, "factor_at_1_GPa_of_pressure": {"PBEsol": 0.59, "r²SCAN": 0.58, "RPBE": 0.56}, "range_of_the_methods_in_decades": 2.5}}}, "agreement_of_the_methods": "Each of the defect's volumes and slopes has 3 methods. Of the 8 that aren't close to zero, they agree on every sign, and their range is a median 11% of the largest size.", "series_in_PBEsol": {"hydrostatic_pressure": {"volume_change_%": [-1.5, 0.0, 1.5], "pressure_GPa": [4.15, 0.0, -3.89], "lowest_form": {"mean_distance_from_O_to_its_6_nearest_Ti_Å": [2.17, 2.184, 2.198], "mean_distance_from_an_empty_site_of_C_to_its_neighbours_Å": [2.231, 2.249, 2.266]}, "saddle": {"mean_distance_from_O_to_its_6_nearest_Ti_Å": [2.168, 2.181, 2.195], "mean_distance_from_an_empty_site_of_C_to_its_neighbours_Å": [2.235, 2.252, 2.27]}, "barrier_eV": [3.359, 3.232, 3.108]}, "biaxial_strain_on_(0 0 1)_unless_another_is_named": {"strain_%": [-2.0, -1.0, 0.0, 1.0, 2.0], "stress_GPa": [-14.01, -6.61, 0.0, 5.89, 11.15], "volume_change_per_unit_strain": 1.55, "lowest_form": {"plane": ["(0 0 1)", "(0 0 1)", null, "(0 1 0)", "(0 1 0)"], "mean_distance_from_O_to_its_6_nearest_Ti_Å": [2.158, 2.171, 2.184, 2.199, 2.214], "mean_distance_from_an_empty_site_of_C_to_its_neighbours_Å": [2.212, 2.231, 2.249, 2.267, 2.286]}, "saddle": {"plane": ["(0 0 1)", "(0 0 1)", null, "(0 1 0)", "(0 1 0)"], "mean_distance_from_O_to_its_6_nearest_Ti_Å": [2.154, 2.167, 2.181, 2.194, 2.207], "mean_distance_from_an_empty_site_of_C_to_its_neighbours_Å": [2.216, 2.234, 2.252, 2.269, 2.287]}, "barrier_eV": [3.391, 3.325, 3.232, 3.047, 2.842]}, "uniaxial_stress_along_[1 0 0]_unless_another_is_named": {"strain_%": [-1.0, 0.0, 1.0], "stress_GPa": [-5.38, 0.0, 4.83], "volume_change_per_unit_strain": 0.64, "lowest_form": {"direction": ["[1 0 0]", null, "[0 0 1]"], "mean_distance_from_O_to_its_6_nearest_Ti_Å": [2.179, 2.184, 2.19], "mean_distance_from_an_empty_site_of_C_to_its_neighbours_Å": [2.241, 2.249, 2.256]}, "saddle": {"direction": ["[0 1 0]", null, "[0 0 1]"], "mean_distance_from_O_to_its_6_nearest_Ti_Å": [2.175, 2.181, 2.186], "mean_distance_from_an_empty_site_of_C_to_its_neighbours_Å": [2.244, 2.252, 2.259]}, "barrier_eV": [3.24, 3.232, 3.156]}}, "run_times": ["PBEsol relaxation and search for lower states of the perfect supercell, in the DFT code (128 atoms): 90 s on 32 vCPUs (AMD EPYC).", "PBEsol relaxation and search for lower states, in the DFT code (127 atoms): 979 s on 32 vCPUs (Intel Xeon).", "PBEsol relaxations and searches for lower states under strain of the perfect supercell, in the DFT code, 6 runs (128 atoms): 177 to 742 s each on 32 vCPUs (AMD EPYC, Intel Xeon).", "PBEsol relaxations and searches for lower states under strain, in the DFT code, 3 runs (127 atoms): 787 to 1,086 s each on 32 vCPUs (AMD EPYC, Intel Xeon).", "PBEsol saddle search, in the DFT code (127 atoms): 343 s on 32 vCPUs (Intel Xeon).", "PBEsol saddle search and search for lower states, in the DFT code (127 atoms): 661 s on 32 vCPUs (Intel Xeon).", "PBEsol saddle searches and searches for lower states under strain, in the DFT code, 3 runs (127 atoms): 1,615 to 3,808 s each on 32 vCPUs (AMD EPYC, Intel Xeon).", "r²SCAN relaxation and search for lower states of the perfect supercell, in the DFT code (128 atoms): 119 s on 32 vCPUs (AMD EPYC).", "r²SCAN relaxation and search for lower states, in the DFT code (127 atoms): 767 s on 32 vCPUs (Intel Xeon).", "r²SCAN saddle search and search for lower states, in the DFT code (127 atoms): 1,141 s on 32 vCPUs (Intel Xeon).", "RPBE relaxation and search for lower states of the perfect supercell, in the DFT code (128 atoms): 77 s on 32 vCPUs (AMD EPYC).", "RPBE relaxation and search for lower states, in the DFT code (127 atoms): 211 s on 32 vCPUs (AMD EPYC).", "RPBE saddle search and search for lower states, in the DFT code (127 atoms): 3,558 s on 32 vCPUs (Intel Xeon)."]}